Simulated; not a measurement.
{"material": "amorphous Sn₅₂Zn₃₅W₁₃ oxide", "nominal_atomic_percent": {"O": 64.03, "Sn": 18.71, "W": 4.68, "Zn": 12.59}, "how_its_cells_were_made": "The learned potential PET-MAD-S 1.6 cooled 6 melts of about 102 atoms (starting temperature 3100 to 3700 K) at 69 to 81 K/ps, with its pressure corrected to DFT's, to 45% of their starting temperature, and then to 300 K in a few ps. VASP, in r²SCAN+rVV10 without spin, then relaxed each glass's atoms and volume at 0 K. Springs kept the hot anions from pairing. So fast a quench leaves more disorder than a real glass has, and the composition may really crystallise or unmix.", "cell": "Number 2 of 6. One cell's values scatter about the glass's.", "atoms_in_the_cell": {"O": 66, "Sn": 19, "W": 5, "Zn": 13}, "structure": {"method": "A learned potential's quench, last relaxed in r²SCAN+rVV10 by our DFT code.", "cubic_cell_side_angstrom": 10.92, "positions_angstrom": {"O": [[3.3, 2.1, 4.65], [0.32, 10.09, 8.02], [9.54, 2.01, 4.95], [5.27, 5.6, 0.09], [5.08, 2.89, 10.22], [6.75, 3.85, 8.55], [9.82, 10.43, 4.64], [9.15, 7.83, 7.97], [5.12, 4.27, 4.88], [2.55, 9.03, 6.5], [10.83, 7.97, 5.4], [10.11, 5.1, 6.48], [5.33, 8.61, 6.26], [3.43, 7.1, 1.72], [2.72, 4.29, 3.34], [3.96, 8.61, 8.76], [1.02, 7.31, 7.96], [2.34, 2.94, 9.92], [9.07, 4.72, 3.71], [0.47, 4.64, 8.98], [1.3, 0.39, 5.24], [10.56, 3.72, 1.3], [2.82, 10.78, 0.18], [1.13, 2.15, 7.35], [4.68, 6.9, 4.13], [8.85, 1.51, 2.02], [3.92, 6.53, 6.45], [3.76, 9.36, 3.95], [7.64, 7.37, 10.91], [5.22, 8.86, 0.82], [7.68, 4.24, 0.49], [9.1, 2.55, 7.59], [6.67, 6.13, 2.67], [0.66, 6.34, 2.44], [8.12, 8.74, 5.71], [9.06, 0.04, 7.21], [1.97, 5.26, 0.53], [0.56, 2.77, 3.86], [7.9, 9.97, 0.46], [2.86, 0.05, 8.17], [7.37, 5.95, 6.13], [1.95, 8.07, 10.42], [9.24, 8.49, 2.7], [7.71, 1.54, 10.1], [6.71, 9.38, 8.4], [6.31, 9.21, 3.29], [10.52, 7.02, 10.9], [7.35, 3.39, 5.82], [2.23, 7.05, 4.68], [10.51, 1.6, 10.06], [1.86, 4.71, 6.12], [0.33, 0.35, 2.49], [5.16, 0.55, 9.35], [8.78, 5.36, 9.02], [4.34, 3.56, 1.57], [3.71, 2.76, 7.35], [6.92, 3.39, 3.0], [6.24, 6.64, 8.56], [6.41, 1.54, 7.39], [3.41, 5.17, 8.9], [7.11, 0.35, 4.7], [4.51, 0.23, 6.09], [2.18, 1.99, 1.9], [4.61, 0.93, 2.62], [1.19, 8.65, 2.01], [10.45, 9.95, 0.13]], "Sn": [[3.65, 4.39, 10.72], [8.74, 3.52, 2.08], [8.1, 9.64, 3.92], [5.37, 7.64, 2.4], [2.0, 9.02, 8.56], [8.02, 1.44, 6.09], [10.5, 1.16, 8.13], [8.39, 4.45, 7.27], [7.08, 5.61, 10.09], [9.93, 9.18, 6.64], [7.1, 7.75, 7.13], [10.46, 6.46, 8.98], [4.93, 10.11, 7.78], [9.23, 8.39, 0.7], [7.05, 4.93, 4.34], [2.1, 3.95, 7.97], [2.77, 1.19, 6.41], [9.18, 0.59, 0.34], [3.42, 5.32, 4.89]], "W": [[3.62, 8.19, 5.32], [1.78, 7.13, 1.08], [3.51, 2.46, 2.85], [6.3, 2.09, 9.2], [0.05, 1.01, 4.09]], "Zn": [[5.23, 10.78, 4.23], [4.32, 6.73, 8.32], [6.03, 4.49, 1.64], [0.44, 3.45, 10.55], [0.12, 7.91, 3.53], [5.35, 3.13, 6.4], [4.33, 10.46, 1.25], [3.15, 1.18, 9.8], [0.99, 4.43, 2.45], [1.24, 10.34, 1.04], [10.36, 3.93, 5.0], [0.79, 6.42, 6.13], [6.52, 8.96, 10.31]]}}, "density": {"method": "The volume that VASP's r²SCAN+rVV10 gave after the learned potential's quench.", "known_error": "It was 4% from the measured density (root mean square) in 45 oxide glasses and dense films.", "g_per_cm3": 6.48}, "thermal_conductivity": {"method": "Calculated by the harmonic theory of Allen and Feldman, in r²SCAN+rVV10 without spin, by our plane-wave PAW DFT code. That relaxed the cell's atoms again at its volume, to 0.003 eV/Å, and found its force constants by perturbation theory, at 500 eV and Γ. They were interpolated to 4×4×4 wavevectors, with the long-ranged forces of the Born charges. A mode's diffusivity sums its couplings to the others by the heat flux, and we gave that sum's delta function a Gaussian's standard deviation of 0.99 meV, which is four spacings of the lower half of the modes. The modes have Bose–Einstein statistics, and the structure is frozen at every temperature. Anharmonicity, the long free paths of sound waves, any electrons' heat and a film's interfaces are left out.", "known_error": "It usually reads low, and it failed its check on films. For about 55 bulk oxide glasses at room temperature, it gave a median 0.8 of the measured value, and 0.65 to 1.1 for eight in ten. About a quarter of those were measured as diffusivities, which we multiplied by our own heat capacities. For 19 oxide and nitride films the median was 0.8 too, but that range was 0.5 to 1.6, and it predicted the changes between one laboratory's films no better than assuming none. In–Zn and In–Ga–Zn oxides read 0.45 to 0.75, and no oxide of Hf or Zr could be checked. Other temperatures are nearly unchecked, and the cold values can be much lower still, as Si₃N₄'s was at 100 K.", "at_300_k_w_per_m_k": 0.765, "along_x_y_and_z_at_300_k_w_per_m_k": [0.79, 0.744, 0.76], "by_temperature_w_per_m_k": {"100 K": 0.425, "150 K": 0.559, "200 K": 0.651, "250 K": 0.717, "300 K": 0.765, "400 K": 0.825, "500 K": 0.858, "600 K": 0.879}}, "dielectric_response": {"method": "Perturbation theory in r²SCAN+rVV10 by our DFT code, on a shifted 2×2×2 mesh, with the ions' part from the harmonic modes at Γ. One soft mode can dominate that part in a cell.", "known_error": "These weren't themselves checked against measurements. In 356 oxide cells both constants were a median 2% above those of a method in VASP, whose static constant erred by about 25% against measured oxides. That one was 1.6 to 1.8 times too high for five of nine films with much La or Zr, and only 0.4 to 0.6 of the four highest measured constants, those of Nb₂O₅, SrTa₂O₆, LaLuO₃ and a bismuth borate.", "electronic_dielectric_constant": 4.26, "static_dielectric_constant": 15.0, "mean_born_charges_e": {"O": -2.08, "Sn": 4.19, "W": 5.76, "Zn": 2.25}}, "run_times": ["r²SCAN+rVV10 relaxation, perturbation theory with a field and Allen–Feldman sums in our DFT code (103 atoms): 654 s on 16 vCPUs (AMD EPYC)."]}